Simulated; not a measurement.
{"formula": "BaAu2BiAs", "space_group": "P2_1/m", "property": "electric field gradients and quadrupole couplings", "method": {"name": "r²SCAN+rVV10", "program": "dft", "known_error": "These runs use's own PAW data, which differ from the ground state's."}, "notes": ["Spin–orbit coupling is left out, which can move the gradients at and beside Au and Bi. In our tests it moved some heavy elements' by next to nothing, and Bi's in Bi₂Se₃ by over half."], "caution": "Some of these results are doubtful; see the notes after them.", "values": {"sites": {"Ba": {"Vzz_1e21_V_per_m2": -1.9, "asymmetry": 0.81, "isotope": "137Ba", "quadrupole_coupling_size_MHz": 10.9, "highest_NQR_line_MHz": 6.0}, "Au1": {"Vzz_1e21_V_per_m2": -19.2, "asymmetry": 0.24, "isotope": "197Au", "quadrupole_coupling_size_MHz": 254, "highest_NQR_line_MHz": 128}, "Au2": {"Vzz_1e21_V_per_m2": 13.7, "asymmetry": 0.67, "isotope": "197Au", "quadrupole_coupling_size_MHz": 181, "highest_NQR_line_MHz": 97.1}, "Bi": {"Vzz_1e21_V_per_m2": -48.7, "asymmetry": 0.27, "Vzz_axis": "along c", "isotope": "209Bi", "quadrupole_coupling_size_MHz": 497, "highest_NQR_line_MHz": 82.3}, "As": {"Vzz_1e21_V_per_m2": -5.31, "asymmetry": 0.53, "isotope": "75As", "quadrupole_coupling_size_MHz": 39.9, "highest_NQR_line_MHz": 20.9}}}, "structure": {"cell": {"a": 4.871, "b": 4.638, "c": 11.316, "beta": 89.91}, "sites": [["Ba", "2e", 0.2393, 0.25, 0.2748], ["Au", "2e", 0.2705, 0.25, 0.8365], ["Au", "2e", 0.6883, 0.25, 0.4845], ["Bi", "2e", 0.7529, 0.25, -0.0006], ["As", "2e", 0.1946, 0.25, 0.6162]], "relaxed_in": "r²SCAN+rVV10", "starting_structure": "a calculated one from the Open Quantum Materials Database"}, "ground_state": {"method": "r²SCAN+rVV10", "program": "dft", "energy_above_hull_meV_per_atom": 38, "magnetic_order": "none"}, "notes_on_the_results": {"notes": ["The gradients are for atoms at rest. Vzz is the tensor's principal value of largest size. A coupling is the size of eQVzz/h, for the isotope's tabulated quadrupole moment Q (Stone, IAEA, INDC(NDS)-0833, 2021, and for Bi arXiv:2503.19488). A site's number counts its element's sites in the structure's order.", "By Löwdin's projections in the DFT code, Bi's p orbital along the axis of Vzz holds 1.31 electrons, and the two across it 1.03 each on average. These counts move charge from anions to cations, so they compare only between sites with like neighbours, and to about 0.03 electron. In our tests such counts followed large changes of a gradient, but not always those of about 10%.", "The gradient at Au1 and Au2 is less sure than the known error says. Those of linear gold(I) were 11 to 38% too small, and those of square-planar gold(III) up to 1.9 mm/s off, most of all where the measured one is near zero.", "At Ba, Au1, Au2 and As, a coarser mesh of k-points may change the gradient by up to a quarter, or by 0.04 × 10²¹ V/m² where it is small.", "Where the asymmetry is near 1, Vzz's sign and axis say little."]}, "run_times": {"this_property": ["r²SCAN+rVV10 single point with electric field gradients (10 atoms, 1,560 k-points): 82 s on 16 vCPUs (Intel Xeon).", "r²SCAN+rVV10 single point with electric field gradients on a coarser k-mesh as a check (10 atoms, 720 k-points): 1.8 min on 4 vCPUs (Intel Xeon).", "r²SCAN+rVV10 single point (10 atoms, 336 k-points): 30 s on 16 vCPUs (AMD EPYC).", "Together these used 37 vCPU-minutes."]}}